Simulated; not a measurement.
{"formula": "Ag3ClF3", "space_group": "P-1", "property": "effective masses", "method": {"name": "r²SCAN without spin–orbit coupling or phonons, as the bare bands' conductivity masses, averaged over each edge's carriers at 300 K", "program": "The DFT code and BoltzTraP2 26.3.1"}, "notes": ["A carrier's mass is the harmonic mean over directions.", "The distance to the next band is the least at one k-point, among the states within 0.1 eV of the edge.", "The moments are held in their order, which a real crystal may have lost at 300 K. Another order, even of nearly the same energy, can halve or double a heavy mass.", "Coordinates of k are in the reciprocal axes of the conventional cell.", "The remaining notes are on the crystal's structure and ground state.", "r²SCAN can choose the wrong magnetic order, or give one to a crystal that really has none."], "caution": "Some of these results are doubtful; see the notes after them.", "values": {"electron_mass_mₑ": 3.7, "electron_masses_by_direction_mₑ": {"at 6° from [110]": 1.7, "at 17° from c": 7.1, "at 31° from the normal to the bc plane": 15}, "electron_density_of_states_mass_mₑ": 8.1, "effective_density_of_conduction_states_at_300_K_per_cm3": 5.8e+20, "conduction_bottom_at": "zone-boundary point k = (0.5, 0.5, 0.5)", "distance_to_the_next_conduction_band_of_its_spin_eV": 1.4, "hole_mass_mₑ": 3.2, "hole_masses_by_direction_mₑ": {"at 2° from [110]": 1.2, "at 26° from the normal to the bc plane": 9.3, "at 4° from the normal to the ab plane": 44}, "hole_density_of_states_mass_mₑ": 5.0, "effective_density_of_valence_states_at_300_K_per_cm3": 2.8e+20, "valence_top_at": "zone-boundary point k = (0.5, 0, −0.5)", "distance_to_the_next_valence_band_of_its_spin_eV": 0.13}, "structure": {"cell": {"a": 3.506, "b": 6.337, "c": 10.969, "alpha": 84.48, "beta": 90.39, "gamma": 79.08}, "sites": [["Ag", "2i", 0.1447, 0.1942, 0.2702], ["Ag", "2i", 0.1792, 0.2006, 0.8901], ["Ag", "2i", 0.5804, 0.3053, 0.5873], ["Cl", "2i", 0.4298, 0.5149, 0.1955], ["F", "2i", -0.0719, 0.6852, 0.5583], ["F", "2i", 0.2308, 0.0669, 0.0972], ["F", "2i", 0.1818, 1.0649, 0.6824]], "relaxed_in": "r²SCAN", "starting_structure": "a calculated one from the Alexandria database"}, "ground_state": {"method": "r²SCAN", "program": "dft", "energy_above_hull_meV_per_atom": 16, "magnetic_order": "antiferromagnetic"}, "notes_on_the_results": {"notes": ["HSE06 puts the valence top at zone-boundary point k = (0, 0.5, 0.5), so the holes' masses may differ from these.", "The gap of these bands, 0.29 eV, is well under HSE06's, 1.15, so their edges may be other states than the real ones, or have other shapes.", "The remaining notes are on the crystal's structure and ground state.", "The crystal's relaxation moved far from the starting structure.", "Without a U, the gap in r²SCAN of a compound with moments on an open d shell can be several times too narrow."], "on_the_method": {"known_error": "We have no test on magnets or on bands as narrow as its electrons' and holes', whose masses depend strongly on the functional, and whose real carriers often hop as small polarons."}}, "run_times": {"this_property": ["r²SCAN single point with band energies, 6 runs (14 atoms, 180 k-points, spin-polarised): from 37 s (bands at 122 k-points) to 3.0 min (bands at 301 k-points) on 16 vCPUs, summing to 10 min.", "BoltzTraP2, band interpolation and Boltzmann transport (14 atoms, 8 bands, 647 irreducible k-points): 13 s on 4 vCPUs (AMD EPYC).", "Together these used 2.8 vCPU-hours."]}}